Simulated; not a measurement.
{"formula": "MgGa2O4", "space_group": "Fd-3m", "property": "surface energy and band edges", "of": {"face": "(3 1 1)", "terminations": ["2 O (out of 3 O), with O at 0.20 Å beneath it as cut", "O (out of 3 O), with Ga at 0.54 Å beneath it as cut"]}, "method": {"name": "r²SCAN on a slab", "program": "dft"}, "notes": ["The cut shares one plane's atoms unevenly between the two sides, and a face that ends in a whole plane can have very different values.", "The cut breaks 13.9 Ga–O (2.00 Å) and 5.2 Mg–O (1.97 Å) bonds per nm², for the two new faces together.", "The slab's two sides differ, so its energy and stress are their means, and any pair of numbers is in the order of the terminations.", "The slab is bare and stoichiometric. A learned potential (PET-OMat) chose its cut.", "The remaining notes are on the crystal's structure and ground state.", "The gap in r²SCAN is typically 20 to 30% too narrow, by our tests."], "caution": "Some of these results are doubtful; see the notes after them.", "values": {"mean_surface_energy_J_per_m2": null, "ionisation_energy_eV": null, "electron_affinity_eV": null}, "structure": {"origin_choice": 2, "cell": {"a": 8.339}, "sites": [["Mg", "8a", 0.125, 0.125, 0.125], ["Ga", "16d", 0.5, 0.5, 0.5], ["O", "32e", 0.2613, 0.2613, 0.2613]], "relaxed_in": "r²SCAN", "starting_structure": "a calculated one from the Open Quantum Materials Database", "slab": {"atoms": 98, "thickness_A": 17.6, "surface_cell": {"a": 5.9, "b": 10.21, "gamma": 106.8}}}, "ground_state": {"method": "r²SCAN", "program": "dft", "energy_above_hull_meV_per_atom": 20, "magnetic_order": "none"}, "notes_on_the_results": {"notes": ["As cut, the slab has an electric field inside, from a polar cut or from charge that passes between its sides, and it wasn't relaxed. Another termination of this face needn't have one. Such a field tilts a slab's levels, and makes its energy depend on its thickness. So its figures are unreliable, and none is given as a value.", "The remaining notes are on the crystal's structure and ground state.", "The crystal lies 20 meV per atom above another structure of this formula, one from OQMD in space group P4_122."], "on_the_method": {"known_error": "None applies, since it gives no value."}}, "run_times": {"this_property": ["The learned potential PET-OMat, first guess at the structure, which DFT may not use (14 atoms): 9 s on 4 vCPUs (AMD EPYC).", "The learned potential PET-OMat, screening and relaxations of candidate slabs, 4 runs (at most 128 atoms): from 64 s (1 face) to 4.8 min (8 faces) on 16 vCPUs, summing to 12 min.", "r²SCAN single point, 16 runs: from 15 s (56 atoms, 12 k-points, cell with vacuum) to 7.0 min (126 atoms, 50 k-points, cell with vacuum) on 16 vCPUs, summing to 28 min.", "r²SCAN single point, 7 runs: from 13 s (14 atoms, 104 k-points) to 3.2 min (14 atoms, 1,560 k-points) on 4 vCPUs (Intel Xeon), summing to 5.5 min.", "r²SCAN relaxation in a fixed cell, 6 runs (cell with vacuum): from 31 s (56 atoms, 6 k-points, 5 steps) to 62 s (84 atoms, 6 k-points, 5 steps) on 16 vCPUs, summing to 4.9 min.", "r²SCAN single point with band energies, 3 runs (cell with vacuum): from 1.9 min (84 atoms, 12 k-points, bands at 22 k-points) to 6.2 min (140 atoms, 8 k-points, bands at 22 k-points) on 16 vCPUs (Intel Xeon), summing to 11 min.", "r²SCAN single point with band energies (14 atoms, 4×4×4 k-mesh, bands at 1 k-point): 9 s on 4 vCPUs (Intel Xeon).", "HSE06 single point with band energies (14 atoms, 4×4×4 k-mesh, bands at 2 k-points): 13 s on 16 vCPUs (AMD EPYC).", "HSE06 single point, 3 runs (cell with vacuum): from 60 s (56 atoms, 6 k-points) to 5.0 min (112 atoms, 4 k-points) on 16 vCPUs, summing to 9.5 min.", "Together these used 18 vCPU-hours.", "These runs were for 5 cuts of its faces together."]}}